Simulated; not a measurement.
{"formula": "Fe2AlO4", "space_group": "Fd-3m", "property": "surface energy and work function", "of": {"face": "(1 1 1)", "termination": "half a plane of Fe, with 4 O at 1.20 Å beneath it as cut"}, "method": {"name": "r²SCAN on a slab", "program": "dft", "known_error": "In our r²SCAN tests on four faces of Fe and Ni, work functions were 0.25 to 1.0 eV too low, and Fe's mean surface energy matched measurement; other magnets' are untested."}, "notes": ["The slab was started in the crystal's magnetic order, and no other was tried at the face.", "The surface stress is rough: in our test on one face of a metal, it went from 0.8 to 1.9 N/m with the mesh and the thickness.", "The moments are sizes, for each element's outermost atoms, however deep those lie. Each is within a sphere whose radius is about 0.4 of its atom's shortest bond, so a change in that bond at the face changes the value by that alone.", "The cut leaves half of one plane on each side, and a face that ends in a whole plane can have very different values.", "The cut breaks 30.4 Fe–O (2.07 Å) bonds per nm², for the two new faces together.", "The slab's atoms weren't shaken in DFT, so any distortion that orders the orbitals at the face may have been missed. In our tests with a U on six faces whose ions have a choice of orbitals, shaking lowered two surface energies, by 12 and 23%.", "The slab is bare and stoichiometric. A learned potential (PET-OMat) chose its cut and starting positions, from which r²SCAN relaxed it, with its middle held. A reconstruction may have been missed, and no other thickness was tried.", "The remaining notes are on the crystal's structure and ground state.", "Without a U, r²SCAN can turn an insulating oxide or halide with moments into a metal.", "r²SCAN can give a metal moments that are too large, or that the real one lacks, and can choose the wrong order.", "r²SCAN puts the magnetic metals Cr, Fe and Co too low in energy beside many of their compounds, so this crystal's energy above the hull may be too high."], "caution": "Some of these results are doubtful; see the notes after them.", "structure": {"origin_choice": 2, "cell": {"a": 8.266}, "sites": [["Fe", "16c", 0, 0, 0], ["Al", "8b", 0.375, 0.375, 0.375], ["O", "32e", 0.2503, 0.2503, 0.2503]], "relaxed_in": "r²SCAN", "starting_structure": "a calculated one from the Materials Project", "slab": {"atoms": 84, "thickness_A": 14.3, "surface_cell": {"a": 5.85, "b": 10.12, "gamma": 90.0}}}, "values": {"surface_energy_J_per_m2": 1.76, "work_function_eV": 4.2, "tensile_surface_stress_averaged_over_directions_N_per_m": -3.3, "outer_atoms_move_out_from_slab_middle_A": {"Fe": {"least": -0.71, "greatest": -0.51}}, "moment_within_spheres_of_topmost_atoms_μB": {"Fe": 3.25}, "their_moment_within_spheres_in_the_crystal_μB": {"Fe": 3.75}}, "ground_state": {"method": "r²SCAN", "program": "dft", "energy_above_hull_meV_per_atom": 65, "magnetic_order": "ferromagnetic"}, "notes_on_the_results": {"notes": ["Relaxing forms new Fe–O bonds of 1.99 Å in place of severed ones.", "It moves Fe atoms by up to 1.2 Å, so the values are of a face that has rearranged, and may no longer end as it was cut.", "In r²SCAN+U (U = 2.5 eV on Fe) the crystal has a gap of 0.14 eV. Here it's relaxed and cut without the U, which our slabs keep only for closed shells, or for magnets with a clear gap. The slab's d or f electrons may still have settled in other orbitals than the crystal's, which isn't checked directly.", "Another cut of this face gives 1.9 J/m², as the mean of its two sides.", "Another cut of this face gives 1.84 J/m².", "The remaining notes are on the crystal's structure and ground state.", "The Fe ions lie on a symmetry axis and, by a rough count from the net moment, may have their d level partly filled, and no run started from a Jahn–Teller distortion that alternates from ion to ion. So r²SCAN could have missed a gap that needs such a distortion, or an order of the orbitals or charges."]}, "run_times": {"this_property": ["The learned potential PET-OMat, first guess at the structure, which DFT may not use (14 atoms): 13 s on 4 vCPUs (AMD EPYC).", "The learned potential PET-OMat, screening and relaxations of candidate slabs, 4 runs: from 94 s (at most 96 atoms, 1 face) to 6.9 min (at most 96 atoms, 6 faces) on 16 vCPUs (AMD EPYC), summing to 19 min.", "r²SCAN relaxation in a fixed cell, 6 runs (spin-polarised, cell with vacuum): from 82 s (56 atoms, 35 k-points, 7 steps) to 10 min (42 atoms, 49 k-points, 10 steps) on 16 vCPUs, summing to 23 min.", "r²SCAN single point, 10 runs (spin-polarised): from 42 s (14 atoms, 1,610 k-points) to 3.4 min (84 atoms, 60 k-points, cell with vacuum) on 16 vCPUs, summing to 17 min.", "Together these used 16 vCPU-hours.", "These runs were for 6 cuts of its faces together."]}}